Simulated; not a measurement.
{"film": "amorphous In–Zn oxide (In:Zn = 1:3)", "defect": "an oxygen vacancy", "series": "Oxygen vacancies in amorphous In–Zn oxide (In:Zn = 1:3), from site to site", "method": "Plane-wave PAW DFT in our DFT code, at the one k-point (¼, ¼, ¼) and at the film's own fixed lattice. r²SCAN found the structures, with the middle of a smooth cutoff at 330 eV in the searches and then at 540 eV. HSE06, DD-PBE0 and HISS are single points at those structures, at 510 eV. DD-PBE0 has 1/ε∞ = 0.252 of exact exchange, by the film's calculated ε∞, and HISS is a double range-separated hybrid. An even number of electrons was relaxed without spin, and then tested for a lower magnetic state in r²SCAN, but in the hybrids only at saddles with a narrow gap. \"HSE06, relaxed\" is no single point, but has each structure converged again in HSE06. At each charge DFT relaxed starting structures about the site, and for a full shell that stayed there a learned potential proposed more. The lowest form at the site was taken, which needn't be the lowest in the cell. Where hops were searched, it then settled, step by step, into any lower minimum that it reaches with its electrons kept, either over less than 0.2 eV or, if that minimum is no hop away, by a way no higher than its lowest hop. Values are for the settled form unless they say otherwise. A vacancy lies at that O site of the perfect film which is left over when all O are matched to those by the least movement, so it can move while trapped electrons stay on some of the same metals. An ionised one often settles at another site, and its main level then includes that move. Annealing, which wasn't done, would let an ionised one find lower sites and the glass close up further about it, and so raise its levels. A formation energy has the Fermi level at the conduction edge, counts O from ½O₂ and H from ½H₂ at rest, and has Kumagai and Oba's correction for a charge's images. A level (q/q′) is the Fermi level at which those charges tie. Levels are counted from the same method's conduction edge in the perfect cell, with its atoms at rest, so a negative one is in the gap and a positive one in the band. That edge is at Γ, from a 2×2×2 mesh. Electrons that spread over more than a quarter of the atoms are the band's, and give no value. Atoms' shares and charges, lengths and harmonic wavenumbers are r²SCAN's. A free energy adds the ideal gas and three modes for each atom that comes or goes, and no other change in the film's vibrations or edges. To see whether the glass itself had relaxed, each full shell's form was undone, with any missing O put back in the best of up to 25 holes. A form one hop away wasn't, and may include such a gain. It's the end of one of the lowest few hops, and others may end lower. In, Ga and Zn count as bonded to O within 2.65, 2.35 and 2.5 Å, and to H within 2.45, 2.2 and 2.25. A bond to O is broken or made if it passes that by 0.15 Å on both sides. Coordinates are in Å from the O, the vacant site, the H or the middle of two H.", "film's_making": "The film is modelled by 7 cubic, periodic and stoichiometric cells of 153 atoms, with no surface and no hydrogen of their own. A learned potential cooled each from a melt, at 30 K/ps from 1,900 to 700 K, at no pressure. Most compositions were cooled more slowly, but those like this one then tend to crystallise. 3 more of this film's cells were dropped for beginning to crystallise. r²SCAN relaxed the cells to zero pressure, though a cube keeps a shear stress of about 1 GPa, and aged them: it put a vacancy (neutral, and +2) or a proton at each O, or a hydride beside each metal atom, relaxed, undid that and relaxed again, and kept any form that was over 0.04 eV lower with no O–O or metal–metal bond. A wider search can still find lower ones. A sputtered or ALD film isn't made so, and its structure may differ.", "known_errors": "At 34 sites r²SCAN's search was repeated with twice the effort and another seed. Of their 60 forms, 49 kept their energy within 0.05 eV. Seven came out lower, by up to 0.4 eV (about 30% of r²SCAN's gap), and four higher, by up to 0.75. Forms in five compositions were relaxed again in cells eight times as large, in r²SCAN at the lower cutoff and with no new search. Some bare vacancies then gave their electrons to the band, and fell by 0.4 to 1.5 eV (30% of r²SCAN's gap or more), so the small cell can hold forms that a film wouldn't. They were all three neutral ones whose filled level lay within 0.3 eV of the conduction edge, three of 13 from there to 0.7, and seven of nine at +1 within 0.6, but none of 13 deeper forms. With electrons kept at the defect, 39 levels moved by 0.05 eV (root mean square; 4% of that gap), and 81 formation energies by 0.06, but 20 others, in which more than five atoms move over 0.5 Å, by 0.18 (15%). At the same structures, 16 r²SCAN levels differed in VASP by 0.04 eV, and 40 formation energies by 0.07 (root mean squares; 3 and 5% of the gap). From each method's conduction edge, 29 levels lay on average 0.57 eV higher in r²SCAN than in the RPA with G₀W₀'s edge, and 0.40 higher in HSE06 (19 and 14% of G₀W₀'s gap). DD-PBE0's and HISS's differed from the RPA's by 2 and 5% of it (root mean squares), though their gaps are 17% wider. Where the ionised vacancy barely stays at its site, how far it settles depends on the search. ", "lab_check": "We found no measured thermodynamic level or formation energy of this defect in an amorphous film, so those and their trends with composition are unchecked. In crystalline ZnO, each method makes the vacancy deep, with no stable +1 charge, as is observed. Its filled level's depth there was 32% (1.0 eV) less than its absorption peak's energy in HSE06, which misses our bar of 0.8 eV, and 9 to 11% less in DD-PBE0 and HISS. With no bar set, 53 neutral vacancies' filled levels in amorphous InGaZnO₄ were compared with the mean optical depths of states in two sorts of transistor, which were put down to vacancies only by comparison with DFT. On average HSE06's were 17 and 31% too shallow, DD-PBE0's 36 and 13% too deep, and HISS's within 15%. HSE06's gap of amorphous InGaZnO₄ is 21% under measured ones, and DD-PBE0's and HISS's are 8 to 9% over.", "cell": {"atoms": "In18 Zn54 O81", "side_Å": 12.46, "film's_density_g/cm³": 6.03}, "site": "cell 6, site 146 (InZn3), an O that was chosen at random, apart from its cell's others", "that_O_in_the_perfect_film": {"its_metals_(and_how_many_O_each_has)": "Zn at 1.93 Å (4 O), Zn at 1.96 Å (4 O), In at 2.17 Å (6 O), Zn at 2.19 Å (4 O)", "Bader_charge_e": -1.28, "electron's_potential_energy_over_the_mean_at_O_eV": -0.18, "atoms_within_3.5_Å_xyz": "O 0.00 0.00 0.00; Zn 0.92 1.66 -0.31; Zn -1.34 0.15 -1.43; In 0.62 -2.04 0.37; Zn -1.17 1.24 1.38; O -2.09 1.71 -0.26; O 0.12 2.70 1.45; O 2.69 -1.56 -0.33; O -1.64 -2.52 1.11; O -0.08 -2.93 -1.34; O 0.69 -1.97 2.50; O -2.12 0.11 2.50; O 2.79 1.80 -0.49; O -0.81 -0.31 -3.25; Zn 3.42 0.13 0.25; Zn 0.88 -0.34 3.34"}, "cell's_gap_eV": {"r²SCAN": 0.94, "HSE06": 2.08, "DD-PBE0": 2.78, "HISS": 2.96, "HSE06, relaxed": 2.11}, "calculated_static_permittivity_in_the_correction": 13.3, "charges": [{"charge": "+2", "starting_structures": "28, of which 5 went to another place or bonding", "has_settled_at_another_O_site": {"its_metals_(and_how_many_O_each_has)": "Zn at 1.96 Å (4 O), Zn at 2.03 Å (4 O), In at 2.17 Å (6 O), In at 2.18 Å (5 O)", "Bader_charge_e": -1.29, "electron's_potential_energy_over_the_mean_at_O_eV": 0.5}, "from_the_chosen_site_Å": 3.93, "film's_change": {"furthest_move": "O by 2.95 Å", "move_over_0.5_Å": "6 O, 7 Zn and 3 In", "bonds_broken": "3 In–O and 6 Zn–O", "bonds_made": "4 In–O and 7 Zn–O"}, "atoms_within_3.5_Å_xyz": "O 1.04 0.70 1.54; Zn -0.87 -1.88 0.54; O 2.00 -0.84 -1.01; Zn 2.19 -0.82 0.88; In 0.97 0.46 -2.27; O -1.10 0.99 -2.30; O -1.02 -1.21 2.25; Zn 1.49 2.37 0.79; In -0.69 0.77 2.76; O -2.44 -1.62 -0.47; O 1.50 2.28 -1.24; Zn 1.13 -2.58 -1.56; O 0.06 -1.55 -2.84; O 0.24 -3.26 0.04; O -3.02 1.53 0.24; In -2.05 -1.05 -2.53", "formation_energy_eV": {"r²SCAN": 1.26, "HSE06": 1.53, "DD-PBE0": 2.17, "HISS": 2.64, "HSE06, relaxed": 1.57}, "of_which_the_images'_correction_in_r²SCAN_eV": 0.39, "formation_energy_at_the_chosen_site,_before_it_settles_eV": {"r²SCAN": 2.79, "HSE06": 3.04, "DD-PBE0": 3.68, "HISS": 4.26, "HSE06, relaxed": 3.06}}, {"charge": "+1", "starting_structures": "5, of which 3 gave electrons to the conduction band", "trapped_electrons": {"of_the_highest_filled_level": "Zn with 3 O has 20% (and gains 0.32 e), Zn with 3 O has 14% (and gains 0.21 e)", "closest_of_those_metals": "Zn–Zn at 2.66 Å, against 2.94 in the perfect film"}, "film's_change": {"furthest_move": "O by 1.01 Å", "move_over_0.5_Å": "2 O and 2 Zn", "bonds_broken": "1 In–O and 1 Zn–O", "bonds_made": "1 Zn–O"}, "trapped_electrons'_Kohn–Sham_level_eV": {"r²SCAN": -0.24, "HSE06": -0.75, "DD-PBE0": -1.42, "HISS": -1.25, "HSE06, relaxed": -0.81}, "formation_energy_eV": {"r²SCAN": 3.79, "HSE06": 3.93, "DD-PBE0": 4.26, "HISS": 4.74, "HSE06, relaxed": 3.94}, "of_which_the_images'_correction_in_r²SCAN_eV": 0.11}, {"charge": "0", "starting_structures": "35, of which 9 gave electrons to the conduction band", "trapped_electrons": {"of_the_highest_filled_level": "Zn with 2 O has 19% (and gains 0.63 e), Zn with 3 O has 14% (and gains 0.34 e), In with 5 O has 5% (and gains 0.19 e)", "closest_of_those_metals": "Zn–Zn at 2.45 Å, against 2.94 in the perfect film"}, "film's_change": {"furthest_move": "O by 0.89 Å", "move_over_0.5_Å": "1 O and 2 Zn", "bonds_broken": "1 Zn–O"}, "atoms_within_3.5_Å_xyz": "Zn 0.89 1.27 -0.82; Zn -1.22 0.18 -1.45; In 0.65 -2.07 0.33; O -2.05 1.62 -0.22; Zn -1.48 1.71 1.61; O -1.59 -2.40 1.05; O 2.70 -1.58 -0.33; O -0.10 -2.88 -1.38; O -2.03 0.17 2.47; O 0.72 -1.93 2.45; O 2.70 1.75 -0.50; Zn 3.41 0.12 0.27; Zn 0.89 -0.29 3.30; O -0.82 -0.35 -3.32; O 0.40 3.17 -1.39", "trapped_electrons'_Kohn–Sham_level_eV": {"r²SCAN": -0.33, "HSE06": -0.92, "DD-PBE0": -1.58, "HISS": -1.39, "HSE06, relaxed": -0.99}, "formation_energy_eV": {"r²SCAN": 3.9, "HSE06": 3.75, "DD-PBE0": 3.77, "HISS": 4.2, "HSE06, relaxed": 3.74}, "a_lower_form_one_hop_away": {"hop": "the vacancy moves", "barrier_in_r²SCAN_eV": 1.03, "formation_energy_eV": {"r²SCAN": 3.46, "HSE06": 3.32, "DD-PBE0": 3.34, "HISS": 3.82, "HSE06, relaxed": 3.31}}}], "level_(+2/0)_from_the_conduction_edge_eV": {"r²SCAN": 1.32, "HSE06": 1.11, "DD-PBE0": 0.8, "HISS": 0.78, "HSE06, relaxed": 1.08}, "that_level_with_the_lower_forms_one_hop_away_eV": {"r²SCAN": 1.1, "HSE06": 0.9, "DD-PBE0": 0.59, "HISS": 0.59, "HSE06, relaxed": 0.87}, "stable_charge_at_the_conduction_edge,_before_any_hop": {"r²SCAN": "+2", "HSE06": "+2", "DD-PBE0": "+2", "HISS": "+2", "HSE06, relaxed": "+2"}, "those_methods_agree_on_it": true, "levels_with_every_charge_at_the_chosen_site_eV": {"(+2/0)": {"r²SCAN": 0.56, "HSE06": 0.36, "DD-PBE0": 0.04, "HISS": -0.03, "HSE06, relaxed": 0.34}, "(+2/+1)": {"r²SCAN": 1.0, "HSE06": 0.89, "DD-PBE0": 0.58, "HISS": 0.49, "HSE06, relaxed": 0.88}, "(+1/0)": {"r²SCAN": 0.11, "HSE06": -0.18, "DD-PBE0": -0.49, "HISS": -0.54, "HSE06, relaxed": -0.2}}, "correlation_energy_U_there,_the_second_electron's_level_less_the_first's_eV": {"r²SCAN": -0.89, "HSE06": -1.07, "DD-PBE0": -1.07, "HISS": -1.02, "HSE06, relaxed": -1.08}, "notes": ["At charge +2, the film doesn't go back once the defect is undone, but in r²SCAN stays 0.09 eV over where it began.", "At charge +1, in r²SCAN, the highest filled level lies over the conduction edge or within 0.6 eV of it, so in a larger cell the band may take its electrons."], "note_on_the_runs": "A run of rough relaxations has up to four, with the time of all and the steps of the longest.", "run_times": ["rough r²SCAN relaxations of a search, in our DFT code, 35 runs (152 to 153 atoms): 47 to 701 s each on 8 vCPUs (AMD EPYC, Intel Xeon).", "relaxations with a learned potential, and not DFT, 2 runs (152 atoms): 5 to 7 s each on one shared H100.", "r²SCAN relaxation and single point, in our DFT code, 6 runs (152 to 153 atoms): 150 to 334 s each on 8 vCPUs (AMD EPYC).", "single points in HSE06, DD-PBE0, HISS, with the search for lower states, in our DFT code (152 atoms): 41 s on one H100.", "HSE06 relaxation and single point, in our DFT code (152 atoms): 24 s on one H100.", "rough r²SCAN relaxations of a search, in our DFT code, 9 runs (152 to 153 atoms): 139 to 2,377 s each on 4 vCPUs (AMD EPYC, Intel Xeon).", "single points in HSE06, DD-PBE0, HISS, with the search for lower states, in our DFT code, 4 runs (152 to 153 atoms): 33 to 119 s each on one H200.", "HSE06 relaxation and single point, in our DFT code, 4 runs (152 to 153 atoms): 17 to 55 s each on one H200.", "the molecule O₂ in each method, in our DFT code (2 atoms): 72 s on one H200.", "r²SCAN force constants by finite differences, in our DFT code (153 atoms): 210 s on 8 vCPUs (AMD EPYC).", "single points in r²SCAN, HSE06, DD-PBE0, HISS, with the search for lower states, in our DFT code (153 atoms): 91 s on one H200.", "single points in HSE06, with the search for lower states, in our DFT code (153 atoms): 29 s on one H200."]}